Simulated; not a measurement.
{"formula": "ZnBe2S3", "space_group": "Fdd2", "property": "core-level shift in X-ray photoemission", "of": {"line": "Zn 2p", "reference": "zinc, in space group 194"}, "method": {"name": "r²SCAN without spin–orbit coupling, with a core electron taken out of one atom in a supercell of 72 atoms, and the valence electrons relaxed (ΔSCF). Our own script subtracts the reference crystal's result", "program": "VASP 6.6.1, with our DFT code and pydefect 0.10.1 for a charged supercell's images", "known_error": "In our tests on 31 lines of mostly covalent crystals with a gap and no oxygen or halogen, it missed the measured shifts by 0.3 eV on average, usually too high, and by about 0.9 in diamond, AlN and ZnS, while in ionic oxides most shifts were about 1 eV too high."}, "notes": ["The hole leaves the supercell charged. The screening part includes a correction of +0.38 eV for its periodic images, with the electrons' permittivity of 5.1 to 5.2 that our DFT code gives in r²SCAN.", "Counted from the valence band's top, as the known error's measurements of such crystals are too, a shift tells as much of that top as of the atom's charge. Counted from the Fermi level, as most spectra are, the line would lie higher by up to that top's real distance from the conduction band. The top is r²SCAN's, whose error differs between kinds of state, so a small shift between two crystals with unlike tops may be the functional's.", "A positive shift is a higher binding energy than the reference's. The initial-state part is from the level's depth in the ground state, and the screening part is positive where the hole is screened less well than in the reference. Satellites, vibrations and surfaces are left out.", "The level's depth is from the crystal's own cell, and the screening part from two runs of the supercell with the same settings, with the hole and without. There the hole's atom is a species of its own, and the others may have softer PAW files.", "The reference was calculated at its measured structure.", "The remaining notes are on the crystal's structure and ground state.", "The gap in r²SCAN is typically 20 to 30% too narrow, by our tests."], "values": {"binding_energy_from_the_valence_band_top_eV": 1020.83, "binding_energy_shift_eV": -0.97, "initial_state_part_eV": -2.19, "screening_part_eV": 1.22, "counted_from": "the valence band's top", "reference_counted_from": "the Fermi level"}, "structure": {"cell": {"a": 7.148, "b": 21.424, "c": 10.031}, "sites": [["Zn", "16b", 0.0017, 0.1696, 0], ["Be", "8a", 0, 0, 0.0005], ["Be", "8a", 0, 0, 0.4999], ["Be", "16b", 0.0009, 0.1656, 0.4991], ["S", "16b", 0.0018, 0.2576, 0.1332], ["S", "16b", 0.0161, 0.4212, 0.6233], ["S", "16b", 0.0162, 0.0825, 0.6174]], "relaxed_in": "r²SCAN", "starting_structure": "a calculated one from the Alexandria database"}, "ground_state": {"method": "r²SCAN", "program": "our DFT code", "energy_above_hull_meV_per_atom": 19, "magnetic_order": "none"}, "run_times": {"this_property": ["Our DFT code, r²SCAN DFPT permittivity and Born charges with their ground state (24 atoms, 32 k-points, further k-points of its own for the field's response): 39 s on 16 vCPUs (AMD EPYC).", "pydefect, image-charge correction: 2 s on 4 vCPUs (AMD EPYC).", "Its runs, timed or not, include those on its reference."]}}